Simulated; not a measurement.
{"formula": "ZnMn2GeO6", "space_group": "R3", "property": "magnetocrystalline anisotropy and orbital moments", "method": {"name": "r²SCAN with spin–orbit coupling, in the projected form, by second variation, without the spins' canting", "program": "dft", "known_error": "On insulators with first-row d³ or high-spin d⁵ ions in our tests, it missed the measured anisotropy by up to 0.35 meV per magnetic atom. On eight of those in the DFT code, second variation missed by up to 0.13 meV, which was half of that crystal's measured value, and gave the wrong sign for one with a tiny anisotropy. r²SCAN has no unique form for spins that can tilt. On 60 random magnets with small cells, in the DFT code but with older PAW data and coarser k-meshes, the spin–orbit part in its multicollinear form, which we trust less, differed from the projected form's by a median of 21%, and had the other sign for 6."}, "notes": ["The anisotropy is for 0 K, and includes the dipolar energy. We haven't tested the orbital moments against measurements.", "An element's sites are numbered as they come in the structure.", "The remaining notes are on the crystal's structure and ground state.", "In our tests on oxides, the gap in r²SCAN with a U missed measured ones by 0.5 eV on average, and was about as often too wide as too narrow.", "r²SCAN+U can choose the wrong magnetic order, or give one to a crystal that really has none."], "caution": "Some of these results are doubtful; see the notes after them.", "values": {"anisotropy_constant_MJ_per_m3": 0.088, "anisotropy_energy_meV_per_magnetic_atom": 0.028, "easy_axis": "c", "direction_is_clear_of_the_known_error": false, "spin_magnetisation_T": 0.92, "orbital_moments_μB": {"spins along c": {"Mn1": -0.014}, "spins along a": {"Mn1": -0.013}}}, "structure": {"cell": {"a": 5.006, "c": 14.034}, "sites": [["Zn", "3a", 0, 0, 0], ["Mn", "3a", 0, 0, 0.2114], ["Mn", "3a", 0, 0, 0.7312], ["Ge", "3a", 0, 0, 0.5273], ["O", "9b", 0.0116, 0.3789, 0.7954], ["O", "9b", 0.043, 0.6917, 0.2806]], "relaxed_in": "r²SCAN+U (U = 1.7 eV on Mn)", "starting_structure": "a calculated one from the Alexandria database"}, "ground_state": {"method": "r²SCAN+U", "program": "dft", "energy_above_hull_meV_per_atom": 43, "magnetic_order": "ferromagnetic"}, "notes_on_the_results": {"notes": ["Spin–orbit coupling is added to the collinear state by second variation. In r²SCAN the spin moments within atomic spheres are Mn1 2.77, Mn2 4.03, O1 0.03 μB. This calculation leaves out the U, so its moments and gap differ from the ground state's. Without spin–orbit coupling, and on a rough k-mesh, the gap is about 0.9 eV.", "The easy axis comes out as c. Spins at right angles to it, along a, cost 0.0280 meV per magnetic atom more, so K = 0.088 MJ/m³, to within about 0.003 from the k-points and their smearing. K is less than semilocal functionals usually miss by in an insulator, so which direction is easier isn't settled.", "In meV per magnetic atom, the energy along a less that along c is made of +0.0270 from spin–orbit coupling in second variation and +0.0011 from the dipolar fields between the atoms (without a sample's shape). Half the change in each element's spin–orbit energy is Zn −0.0011, Mn +0.0281, Ge −0.0001, O +0.0002. That splits what two elements cause together equally between them, and would add up to the first part if second order were exact.", "Orbital moments are means over a site's atoms, projected on orthogonalised (Löwdin) atomic orbitals, in second variation, and positive where parallel to the atom's spin.", "The anisotropy field 2|K|/M would be 0.242 T and the hardness 0.36, but no field, magnetic hardness or energy product is given as a value, since K's sign isn't settled.", "The dipolar part is summed over the spin density of the run without spin–orbit coupling. It leaves out each atom's field on itself, taking an atom to be all the points that lie nearest to it. With touching spheres as the atoms, it would be +0.0032 meV per magnetic atom, in place of +0.0011.", "In its projected form, r²SCAN sees the spin density only along the direction that is being tested, so a tilt of the spins away from that direction has no exchange field. Symmetry lets the spins cant when they lie along some of these directions. The projected form leaves out the energy of that canting, which can exceed the whole anisotropy, and reverse its sign. Second variation in the multicollinear form, which includes canting but can also give an ion a false anisotropy, above all one of spin ½, comes out unstable, so the collinear order may be no minimum.", "The finest k-mesh has 1,568 points, with a smearing of 0.05 eV. The directions are compared by their free energies at that smearing. The PAW data and the cutoff, of 594 eV, are the defaults of the DFT code.", "The remaining notes are on the crystal's structure and ground state.", "The gap depends on the magnetic order: on the k-points of the final runs in r²SCAN+U, an order with opposed spins at +0.6 meV per Mn has a gap about 0.4 eV wider than the given order's."]}, "run_times": {"this_property": ["r²SCAN single point, 2 runs (10 atoms, spin-polarised): 8 s (98 k-points) and 10 s (196 k-points) on 4 vCPUs (Intel Xeon).", "NumPy and SciPy, dipolar sum over the spin density: 3 s on 4 vCPUs (Intel Xeon).", "r²SCAN single point with force-theorem magnetic anisotropy, continued from the converged state, 2 runs (10 atoms, 196 k-points, 1,568-point k-mesh for the non-self-consistent bands, spin-polarised): 1.8 to 2.2 min each on 4 vCPUs (Intel Xeon).", "Together these used 17 vCPU-minutes."]}}